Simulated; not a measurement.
{"formula": "SrLa2In6", "space_group": "P6/mmm", "property": "electric field gradients and quadrupole couplings", "method": {"name": "r²SCAN", "program": "dft", "known_error": "In our tests on 74 crystals, 83 quadrupole couplings of various elements lay typically 10% from the measured ones, and within 25% four times in five, though small ones can be far off."}, "notes": ["The gradients are for atoms at rest. Vzz is the tensor's principal value of largest size. A coupling is the size of eQVzz/h, for the isotope's tabulated quadrupole moment Q (Stone, IAEA, INDC(NDS)-0833, 2021).", "Spin–orbit coupling is left out, which can move the gradients at and beside In. In our tests it moved some heavy elements' by next to nothing, and Bi's in Bi₂Se₃ by over half."], "caution": "Some of these results are doubtful; see the notes after them.", "structure": {"cell": {"a": 8.642, "c": 4.013}, "sites": [["Sr", "1a", 0, 0, 0], ["La", "2c", "1/3", "2/3", 0], ["In", "6k", 0.335, 0, 0.5]], "relaxed_in": "r²SCAN", "starting_structure": "a calculated one from the Alexandria database"}, "values": {"sites": {"Sr": {"Vzz_1e21_V_per_m2": 1.01, "asymmetry": 0.0, "isotope": "87Sr", "quadrupole_coupling_size_MHz": 7.41, "highest_NQR_line_MHz": 1.24}, "La": {"Vzz_1e21_V_per_m2": -1.65, "asymmetry": 0.0, "isotope": "139La", "quadrupole_coupling_size_MHz": 8.21, "highest_NQR_line_MHz": 1.76}, "In": {"Vzz_1e21_V_per_m2": 5.03, "asymmetry": 0.3, "Vzz_axis": "along c", "isotope": "115In", "quadrupole_coupling_size_MHz": 94.0, "highest_NQR_line_MHz": 15.5}}}, "ground_state": {"method": "r²SCAN", "program": "dft", "energy_above_hull_meV_per_atom": 48, "magnetic_order": "none"}, "notes_on_the_results": {"notes": ["By Löwdin's projections, In's p orbital along the axis of Vzz holds 0.73 electrons, and the two across it 0.73 each on average. These counts move charge from anions to cations, so they compare only between sites with like neighbours, and to about 0.03 electron. In our tests an imbalance of under 0.2 electron followed the gradient poorly.", "At Sr and La, a coarser mesh of k-points may change the gradient by up to a quarter, or by 0.04 × 10²¹ V/m² where it is small."]}, "run_times": {"this_property": ["r²SCAN single point with electric field gradients (9 atoms, 2,000 k-points): 17 s on 16 vCPUs (AMD EPYC).", "r²SCAN single point with electric field gradients (9 atoms, 1,024 k-points): 35 s on 4 vCPUs (AMD EPYC).", "r²SCAN single point (9 atoms, 432 k-points): 22 s on 4 vCPUs (AMD EPYC).", "Together these used 8.3 vCPU-minutes."]}}